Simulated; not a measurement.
{"formula": "Mg2Ge3O8", "space_group": "C2/m", "property": "quasiparticle band gap", "method": {"name": "G₀W₀ from r²SCAN, without phonons or spin–orbit coupling, but for the values that name the coupling", "program": "dft", "known_error": "In our tests on 25 oxides such as SnO₂, CaO and LaAlO₃, G₀W₀ from r²SCAN missed 12 measured band gaps by 0.4 eV on average, either way, and lay 0.3 above 13 edges of absorption."}, "notes": ["For the gap with spin–orbit coupling, each band edge is moved as the coupling moves it in r²SCAN.", "Excitons absorb light below this gap: by some tens of meV in a covalent semiconductor, by up to several tenths of an eV in an oxide, and by 1 to 4 eV where molecular ions or separate groups, such as NO₂⁻ or VO₄³⁻, hold them.", "The DFT code gives the quasiparticle levels, and our own scripts extrapolate them in plane waves and k-points and interpolate them onto a denser mesh of k-points.", "Coordinates of k are in the reciprocal axes of the conventional cell."], "structure": {"cell": {"a": 9.912, "b": 5.691, "c": 4.882, "beta": 102.67}, "sites": [["Mg", "4i", 0.2874, 0, 0.8953], ["Ge", "2a", 0, 0, 0], ["Ge", "4h", 0, 0.2603, 0.5], ["O", "4i", 0.0999, 0, 0.3728], ["O", "4i", 0.3946, 0, 0.5992], ["O", "8j", 0.1135, 0.2262, 0.8697]], "relaxed_in": "r²SCAN", "starting_structure": "a calculated one from the Alexandria database"}, "values": {"band_gap_eV": 6.33, "gap_type": "indirect", "valence_top_at": "near k = (0.17, 0.43, −0.32)", "conduction_bottom_at": "Γ", "least_direct_gap_eV": 6.62, "least_direct_gap_at": "Γ", "numerical_error_eV": 0.07, "quasiparticle_weight_at_valence_top": 0.79, "quasiparticle_weight_at_conduction_bottom": 0.85, "gap_between_the_same_states_in_r²SCAN_eV": 4.16, "gap_between_the_same_states_with_bare_exchange_eV": 14.0, "band_gap_with_spin_orbit_eV": 6.33, "least_direct_gap_with_spin_orbit_eV": 6.62}, "ground_state": {"method": "r²SCAN", "program": "dft", "energy_above_hull_meV_per_atom": 37, "band_gap_eV": 4.16, "magnetic_order": "none"}, "notes_on_the_results": {"notes": ["On 50 k-points, with the screening and the empty bands cut off at 100 eV, G₀W₀'s gap is an unconverged 5.99 eV. Extrapolating the mesh, from 32 and 50 points, changes that by −0.01 eV. Extrapolating the basis, by runs with harder PAW files and cutoffs of up to 260 eV on a coarser mesh, and by a remainder that is fitted to higher cutoffs in small cells, changes it by +0.35 eV. An edge lies between the mesh's points, where the correction is interpolated. The numerical error is about ±0.07 eV, mostly from the basis.", "Spin–orbit coupling changes r²SCAN's gap by under 0.02 eV."]}, "run_times": {"this_property": ["G₀W₀@r²SCAN quasiparticle energies with their ground state (13 atoms, 32 k-points, 360 bands, 100 eV screening cutoff): 24 s on 4 vCPUs (AMD EPYC).", "G₀W₀@r²SCAN quasiparticle energies with their ground state (13 atoms, 50 k-points, 360 bands, 100 eV screening cutoff): 14 s on 16 vCPUs (AMD EPYC).", "G₀W₀@r²SCAN quasiparticle energies with their ground state, 3 runs (13 atoms, 2×2×2 k-mesh): from 11 s (360 bands, 100 eV screening cutoff) to 42 s (702 bands, 165 eV screening cutoff) on 4 vCPUs (AMD EPYC), summing to 78 s.", "G₀W₀@r²SCAN quasiparticle energies with their ground state (13 atoms, 2×2×2 k-mesh, 1,334 bands, 260 eV screening cutoff): 33 s on 16 vCPUs (Intel Xeon).", "r²SCAN single point with band energies (13 atoms, 64 k-points, bands at 20 k-points): 10 s on 4 vCPUs (AMD EPYC).", "r²SCAN+SOC single point with band energies (13 atoms, 64 k-points, with a search for the band edges over many further k-points): 12 s on 16 vCPUs (AMD EPYC).", "r²SCAN single point with band energies (13 atoms, 64 k-points, bands at 2 k-points): 6 s on 4 vCPUs (AMD EPYC).", "Together these used 24 vCPU-minutes."]}}